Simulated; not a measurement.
{"formula": "Ru3Ga2Ge", "space_group": "Cmmm", "property": "Mössbauer parameters", "of": {"nucleus": "99Ru"}, "method": {"name": "r²SCAN", "program": "dft", "known_error": "In our tests its isomer shifts missed 11 measured ones by 0.06 mm/s on average, of a range of 1.9."}, "notes": ["The parameters are for atoms at rest. Velocities are for the γ ray of 89.4 keV. The coupling is eQVzz, for the excited level's tabulated quadrupole moment Q of +231 mb (Stone, IAEA, INDC(NDS)-0833, 2021). A site's number counts its element's sites in the structure's order.", "The isomer shift is against Ru metal, from the density at the nucleus by a straight line that is fitted to the measured shifts of 11 sites. Four of those are complex ions, which we calculated in salts of our own choice. We haven't compared this nucleus's calculated couplings with measured ones."], "structure": {"cell": {"a": 4.242, "b": 12.729, "c": 2.999}, "sites": [["Ru", "2a", 0, 0, 0], ["Ru", "4i", 0, 0.3382, 0], ["Ga", "4j", 0, 0.1701, 0.5], ["Ge", "2c", 0.5, 0, 0.5]], "relaxed_in": "r²SCAN", "starting_structure": "a guess, made by putting other elements into another crystal's structure, and relaxing or resizing it with learned potentials"}, "values": {"sites": {"Ru1": {"isomer_shift_mm_per_s": -0.62, "quadrupole_coupling_mm_per_s": -0.11, "Vzz_1e21_V_per_m2": -1.46, "asymmetry": 0.74, "Vzz_axis": "along b"}, "Ru2": {"isomer_shift_mm_per_s": -0.6, "quadrupole_coupling_mm_per_s": 0.06, "Vzz_1e21_V_per_m2": 0.82, "asymmetry": 0.1, "Vzz_axis": "along b"}}, "mean_isomer_shift_mm_per_s": -0.61}, "ground_state": {"method": "r²SCAN", "program": "dft", "energy_above_hull_meV_per_atom": 0, "magnetic_order": "none"}, "notes_on_the_results": {"notes": ["By Löwdin's projections, Ru1's d orbitals hold 7.53 electrons, and dxy + dx²−y² − (dxz + dyz)/2 − dz² is −0.04, with z along the axis of Vzz; Ru2's d orbitals hold 7.56 electrons, and dxy + dx²−y² − (dxz + dyz)/2 − dz² is +0.03, with z along the axis of Vzz. These counts move charge from anions to cations, so they compare only between sites with like neighbours, and to about 0.03 electron. A positive imbalance makes Vzz more positive, but uneven p orbitals, which aren't counted, often outweigh it."]}, "run_times": {"this_property": ["r²SCAN single point with electric field gradients (6 atoms, 4,800 k-points): 20 s on 16 vCPUs (AMD EPYC).", "r²SCAN single point with electric field gradients (6 atoms, 2,304 k-points): 34 s on 4 vCPUs (AMD EPYC).", "r²SCAN single point (6 atoms, 1,080 k-points): 25 s on 4 vCPUs (AMD EPYC).", "Together these used 9.3 vCPU-minutes."]}}